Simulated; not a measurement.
{"formula": "MnFe3B4", "space_group": "Pm", "property": "vacancy", "of": {"defect": "Fe vacancy", "site": ["Fe", "1a", 0.2592, 0, 0.4972], "charge": 0}, "method": {"name": "r²SCAN supercell, relaxed in a fixed cell", "program": "dft", "known_error": "In 25 pure metals the vacancy's energy was 0.3 eV from the measured one on average and up to 1.1 eV off; no alloy or metallic compound was checked, and of magnetic compounds only two oxides, whose O vacancies were 0.3 and 0.9 eV too high."}, "notes": ["It is in a ferromagnetic supercell of 96 atoms that repeats every 9.8 Å.", "In the compound the chemical potential of Fe is at most its element's, and wherever it is lower, the vacancy costs less by as much.", "An element's sites are numbered in the order in which the structure lists them.", "The remaining notes are on the crystal's structure and ground state.", "r²SCAN puts the magnetic metals Cr, Fe and Co too low in energy beside many of their compounds, so one that has been made can seem unstable, most of all where that element is among its competing phases.", "r²SCAN can give a metal moments that are too large, or that the real one lacks, and can choose the wrong order."], "caution": "The crystal's structure or ground state is in some doubt; see the notes after the results.", "structure": {"cell": {"a": 4.094, "b": 2.929, "c": 5.502, "beta": 89.77}, "sites": [["Mn", "1a", 0, 0, 0], ["Fe", "1a", 0.2592, 0, 0.4972], ["Fe", "1b", 0.5006, 0.5, 0.8524], ["Fe", "1b", 0.7615, 0.5, 0.3536], ["B", "1a", 0.4957, 0, 0.142], ["B", "1a", 0.7672, 0, 0.6395], ["B", "1b", 0.2685, 0.5, 0.2123], ["B", "1b", 0.9941, 0.5, 0.7104]], "relaxed_in": "r²SCAN", "starting_structure": "a calculated one from the Open Quantum Materials Database"}, "values": {"formation_energy_with_its_atom_put_in_its_element_eV": 1.79, "the_same_with_no_atom_moved_eV": 1.97, "element_as": "ferromagnetic bcc Fe (space group Im-3m)", "change_of_net_moment_muB": -3.2}, "ground_state": {"method": "r²SCAN", "program": "dft", "energy_above_hull_meV_per_atom": 22, "magnetic_order": "ferromagnetic"}, "notes_on_the_results": {"notes": ["Of the sites that DFT relaxed, the cheapest is Fe1.", "Relaxing moves the nearest atoms: 7 B by between 0.12 Å inwards and 0.01 Å outwards.", "A learned potential (PET-OMat) gave DFT its first guesses, and found no other low minimum by pushing the atoms around this vacancy. Also relaxed: Fe2, 0.04 eV higher (its largest move is B's 0.12 Å); Fe3, 0.13 eV higher (its largest move is B's 0.10 Å).", "The remaining notes are on the crystal's structure and ground state.", "Another structure of this formula, one built by analogy with a form of W₃MnB₄, in space group Pmm2, lies 21 meV per atom below the crystal."]}, "run_times": {"this_property": ["The learned potential PET-OMat, relaxations of a supercell with a vacancy (95 atoms, 3 defect positions): 39 s on 16 vCPUs (Intel Xeon).", "r²SCAN relaxation in a fixed cell, 4 runs (3×3×3 k-mesh, spin-polarised): from 1.9 min (96 atoms, 4 steps) to 4.1 min (95 atoms, 4 steps) on 16 vCPUs, summing to 11 min.", "r²SCAN single point, 7 runs (spin-polarised): from 1.8 min (95 atoms, 3×3×3 k-mesh) to 9.1 min (95 atoms, 192 k-points) on 16 vCPUs, summing to 33 min.", "r²SCAN single point (8 atoms, 324 k-points, spin-polarised): 37 s on 4 vCPUs (Intel Xeon).", "Together these used 12 vCPU-hours.", "Its runs, timed or not, include those on the perfect crystal, but not any shared ones behind its element's energy."]}}